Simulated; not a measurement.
{"formula": "BaO", "space_group": "P6_3/mmc", "property": "spin–orbit splittings at the band edges", "method": {"name": "r²SCAN with spin–orbit coupling", "program": "dft", "known_error": "In our tests on 11 semiconductors with no atom heavier than tellurium, r²SCAN's split-off energies were typically 5% under the measured ones (in Carrier and Wei, arXiv:cond-mat/0403409), while its gaps are usually too narrow, and its spin splittings have had only one test against measurement (Sakano et al., arXiv:1205.3005)."}, "notes": ["The bands, and so the gap, were made self-consistent with spin–orbit coupling, with no atom moved.", "The crystal has an inversion, which with time reversal keeps every level twofold, so no band's spins are split.", "The remaining notes are on the crystal's structure and ground state.", "A crystal with this formula and space group has been made, but this one began from another, predicted structure, and needn't have the same arrangement of atoms.", "The gap in r²SCAN+rVV10 is typically 20 to 30% too narrow, by our tests."], "values": {"r²SCAN_gap_without_the_coupling_eV": 2.53, "r²SCAN_gap_with_the_coupling_eV": 2.51, "valence_top_at": "K", "conduction_bottom_at": "Γ", "valence_spin_splitting_meV": 0, "valence_spin_splitting_coefficient_α_eV_Å": 0, "conduction_spin_splitting_meV": 0, "conduction_spin_splitting_coefficient_α_eV_Å": 0}, "measured": ["Measured on BaO (rocksalt, Fm-3m): band gap 4.0 eV.", "Measured on BaO (phase not stated): band gap 3.8 eV (123 to 303 K)."], "structure": {"cell": {"a": 4.519, "c": 5.553}, "sites": [["Ba", "2c", "1/3", "2/3", 0.25], ["O", "2d", "1/3", "2/3", 0.75]], "relaxed_in": "r²SCAN+rVV10", "starting_structure": "a calculated one from the Alexandria database"}, "ground_state": {"method": "r²SCAN+rVV10", "program": "dft", "energy_above_hull_meV_per_atom": 69, "magnetic_order": "none"}, "notes_on_the_results": {"notes": ["Without the coupling, neither edge is a threefold level that lies clear of the other bands, so no split-off energy is given.", "The remaining notes are on the crystal's structure and ground state.", "The crystal lies 69 meV per atom above another structure of this formula, a measured one (COD 9008599) in space group Fm-3m."]}, "run_times": {"this_property": ["r²SCAN single point, 2 runs (4 atoms): 5 s (100 k-points) and 6 s (448 k-points) on 4 vCPUs (AMD EPYC).", "r²SCAN single point with band energies, 2 runs (4 atoms, 100 k-points): 3 s (bands at 6 k-points) and 5 s (bands at 72 k-points) on 4 vCPUs (AMD EPYC).", "r²SCAN+SOC single point with band energies (4 atoms, 100 k-points, with a search for the band edges over many further k-points): 5 s on 16 vCPUs (AMD EPYC).", "Together these used 2.6 vCPU-minutes."]}}